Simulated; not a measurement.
{"formula": "Ca3Ag3In", "space_group": "C2/m", "property": "plasma frequency and Fermi velocity", "method": {"name": "r²SCAN", "program": "The DFT code and BoltzTraP2 26.3.1", "known_error": "In our tests on 28 metals, its plasma frequencies missed the measured ones by 13% in the median and were mostly too high, most of all in the magnets Fe and FeSn, at 1.7 and 2.6 times the measured."}, "notes": ["BoltzTraP2 interpolated the bands from 3749 irreducible k-points. The sums over the Fermi surface are at 300 K, without spin–orbit coupling. The plasma frequency is Drude's, unscreened. All electrons are taken to have one mean free path λ, which isn't calculated. Correlations that make electrons heavier are left out."], "caution": "The crystal's structure or ground state is in some doubt; see the notes after the results.", "values": {"plasma_frequency_eV": 3.51, "rms_fermi_velocity_1e5_m_per_s": 4.64, "resistivity_times_mean_free_path_1e-16_ohm_m2": 20.5, "lowest_plasma_frequency_eV": 2.63, "highest_plasma_frequency_eV": 4.14, "resistivity_times_mean_free_path_along_best_axis_1e-16_ohm_m2": 15.2, "resistivity_times_mean_free_path_along_worst_axis_1e-16_ohm_m2": 33.1}, "structure": {"cell": {"a": 11.673, "b": 4.448, "c": 15.135, "beta": 109.29}, "sites": [["Ca", "4i", 0.0194, 0, 0.3807], ["Ca", "4i", 0.1097, 0, 0.9238], ["Ca", "4i", 0.2393, 0, 0.2275], ["Ag", "4i", 0.3756, 0, 0.4574], ["Ag", "4i", 0.3933, 0, 0.9237], ["Ag", "4i", 0.476, 0, 0.7699], ["In", "4i", 0.2659, 0, 0.6025]], "relaxed_in": "r²SCAN", "starting_structure": "a calculated one from the Alexandria database"}, "ground_state": {"method": "r²SCAN", "program": "dft", "energy_above_hull_meV_per_atom": 53, "magnetic_order": "none"}, "notes_on_the_results": {"notes": ["The plasma frequency is 4.14 eV along b, 3.60 normal to the ab plane and 2.63 along a, with a root mean square of 3.51. On their own k-mesh, these sums have 0.58 states per eV and atom at the Fermi level.", "The resistivity times λ is 15.2 × 10⁻¹⁶ Ω m² along b, 19.9 at 3° from the normal to the ab plane and 33.1 at 3° from a, with a harmonic mean of 20.5.", "The remaining notes are on the crystal's structure and ground state.", "Another structure of this formula, one built by analogy with a form of Ca₃Au₃In, in space group Pnma, lies 51 meV per atom below the crystal."]}, "run_times": {"this_property": ["r²SCAN single point with band energies, 13 runs (14 atoms, 144 k-points): from 23 s (bands at 64 k-points) to 1.9 min (bands at 937 k-points) on 16 vCPUs, summing to 14 min.", "BoltzTraP2, band interpolation and Boltzmann transport, 4 runs (14 atoms, 9 bands): from 2 s (64 irreducible k-points) to 7 s (1,101 irreducible k-points) on 4 vCPUs (AMD EPYC), summing to 16 s.", "BoltzTraP2, band interpolation and Boltzmann transport (14 atoms, 9 bands, 3,749 irreducible k-points): 29 s on 32 vCPUs (AMD EPYC).", "Together these used 3.9 vCPU-hours."]}}